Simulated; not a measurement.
{"formula": "La2Au3InAl4", "space_group": "P-4m2", "property": "orbital make-up of the electronic states", "method": {"name": "r²SCAN, with Löwdin's projections of the states", "program": "our DFT code", "known_error": "In our tests on 61 crystals, our DFT code and VASP agreed within 0.05 eV on a centre and 1 point on a share nine times in ten, but another choice of orbitals often changes a share by 10 to 60% of itself, and typically moves a centre by 0.1 eV, or by 0.3 for an early metal's d and 0.7 for a metal's p."}, "notes": ["Our DFT code projects the states on free atoms' orbitals, made orthogonal by Löwdin's method, and our own script averages over energy, so counts and shares are approximate.", "A shell's centre is the mean energy of the middle 80% of its filled states, over all its element's atoms, and its marks are the means around their 10% and 90% points. Its count includes its share of the bonds, so a formally empty shell has one too.", "Energies are from the Fermi level, and states are counted down to −12 eV, or −17 for La 5d, In 5s, In 5p and Al 3p. A shell may have gaps between its marks, so its centre is a mean and needn't be a level. Weight in a distant band can pull a mark far out, and the centre too.", "Densities of states are of both spins, and are converged to about 5%, except beside narrow peaks and in dips. Those at the Fermi level are averaged over about 0.1 eV, so beside a steep edge they take in its tail.", "The rest of the states lies in shells that aren't named, such as most elements' outer s, or in no orbital, as between the atoms. Most metals' empty p shells aren't projected on, so their neighbours' counts and shares take in part of that weight.", "The d shell of La is wide enough to take in part of the neighbours' states, so its weight in the filled states and at the Fermi level can be too high.", "The f shell of La is empty in the free atom, so its count is mixed in from other states, and its weight in the filled states and at the Fermi level depends much on the projection.", "These states are calculated without spin–orbit coupling, which would split Au 5d and In 5p."], "structure": {"cell": {"a": 4.444, "c": 10.8}, "sites": [["La", "2g", 0, 0.5, 0.2552], ["Au", "1a", 0, 0, 0], ["Au", "2g", 0, 0.5, 0.6236], ["In", "1b", 0.5, 0.5, 0], ["Al", "1c", 0.5, 0.5, 0.5], ["Al", "1d", 0, 0, 0.5], ["Al", "2g", 0, 0.5, 0.855]], "relaxed_in": "r²SCAN", "starting_structure": "a calculated one from the Alexandria database"}, "values": {"filled_shells": {"La 5d": {"electrons_per_atom": 2.2, "centre_eV": -2.16, "lower_mark_eV": -6.5, "upper_mark_eV": -0.3}, "La 4f": {"electrons_per_atom": 0.1, "centre_eV": -1.78, "lower_mark_eV": -5.6, "upper_mark_eV": -0.2}, "Au 5d": {"electrons_per_atom": 9.5, "centre_eV": -5.41, "lower_mark_eV": -6.4, "upper_mark_eV": -4.2}, "In 5s": {"electrons_per_atom": 1.0, "centre_eV": -6.37, "lower_mark_eV": -8.9, "upper_mark_eV": -2.4}, "In 5p": {"electrons_per_atom": 2.3, "centre_eV": -3.31, "lower_mark_eV": -7.1, "upper_mark_eV": -0.8}, "Al 3p": {"electrons_per_atom": 2.2, "centre_eV": -2.99, "lower_mark_eV": -7.0, "upper_mark_eV": -0.5}}, "states_at_the_fermi_level_per_eV_per_atom": 0.38, "mean_states_per_eV_per_atom_in_ranges_from_the_fermi_level": {"−1.5 to 0 eV": 0.53, "−0.3 to 0 eV": 0.42, "0 to 0.3 eV": 0.36, "0 to 1.5 eV": 0.29}, "shares_at_the_fermi_level_percent": {"La 5d": 39, "Al 3p": 29, "Au 5d": 6, "In 5p": 6, "La 4f": 4, "In 5s": 1, "the rest": 14}, "states_at_the_fermi_level_per_eV_per_atom_of_its_element": {"La 5d": 0.74, "La 4f": 0.083, "Au 5d": 0.076, "In 5s": 0.027, "In 5p": 0.21, "Al 3p": 0.28}}, "ground_state": {"method": "r²SCAN", "program": "our DFT code", "energy_above_hull_meV_per_atom": 0, "magnetic_order": "none"}, "notes_on_the_results": {"notes": ["Within 1.5 eV of the Fermi level the density of states, per eV and atom and averaged over about 0.1 eV, is highest (0.71) at −0.90 eV. It stays above half of that from −2.23 to +0.18 eV, which reaches beyond those 1.5 eV. Within 1.5 eV of the Fermi level it is lowest (0.22) at +1.30 eV."]}, "run_times": {"this_property": ["Our DFT code, r²SCAN single point with density of states (10 atoms, 256 k-points, 1,350-point k-mesh for the density of states): 28 s on 16 vCPUs (AMD EPYC)."]}}